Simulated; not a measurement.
{"material": "amorphous SiO₂/largely crystalline HfO₂ with an oxide layer of 75% Nd and 25% In", "family": "dipole layers between amorphous silica and largely crystalline hafnia", "design": {"dopant": "In", "codopant": "Nd", "share": 75}, "added_cations_1e14_per_cm2": {"In": 1.81, "Nd": 5.44}, "method": "Learned potentials made this structure. NEP89 quenched the two films, and PET-MAD relaxed them, and then, with every mass set to 25 u, melted the middle of the stack at 5000 K, held it at 3200 K for 4.5 ps, cooled it to 1400 K in 9 ps and then to 100 K, and relaxed it. r²SCAN in our DFT code at 500 eV (PAW, Γ point, dipole correction) then relaxed it for up to 12 steps, towards 0.12 eV/Å. Atoms tagged 0 stayed where the potentials put them, and those tagged 2 moved as one body. The undoped stacks' and crystalline oxides' values were calculated beforehand in our DFT code, with the same PAW files. A threshold shift is the vacuum step of a blank, which is the same stack with a layer of HfO₂, less this stack's. The learned potential is poor for open 4f shells, so it melted La in place of Nd, and only the DFT relaxation tells the two apart. There Nd is trivalent, with its 4f electrons held in the core, so their levels are left out of the gap.", "check_against_measurements": "This method missed its check: for six elements, differences between mean shifts were 0.32 V off, where 0.25 was allowed and predicting no change gives 0.44. That supports a large change's direction, and not its size. The other quantities are unchecked. No measured shift was compared for In. No measured shift was compared for Nd.", "limits": "There is no silicon channel, gate metal or fixed charge, and the layer was put at the interface by hand. The potentials have no explicit long-range electrostatics. PET-MAD's energies favour large dipoles more than r²SCAN's do, so it probably exaggerates differences between layers. The slab's free faces can set its gap. The melt's height is fixed by an assumed volume for each oxide, which the added thickness mostly repeats.", "note": "This is one small glass. Its step scatters from glass to glass by 0.6 to 1.2 V, depending on the layer, so only the mean of many is a prediction. A state's shares are as our DFT code divides it among the atoms, and another division would give other shares.", "caution": "Some of these results are doubtful; see the notes after them.", "zero_of_the_shifts": "The blank only adds HfO₂ to HfO₂, which should shift nothing, yet its vacuum step lies 0.26 ± 0.05 V from that of the stack with no layer, for an unknown cause. So the zero of these shifts is unsure by about that much, and those from the blank were mostly more negative than the measured ones.", "threshold_shift_of_all_cells_V": {"mean": -0.506, "standard_error": 0.07, "cells": 128, "mean_from_the_stack_with_no_layer": -0.242}, "r2SCAN": {"vacuum_step_hafnia_less_silica_eV": -0.907, "slab_gap_eV": 4.112, "highest_filled_state_shares": {"Si": 0.0, "O": 0.94, "Hf": 0.04, "Nd": 0.01, "In": 0.0}, "lowest_empty_state_shares": {"Si": 0.16, "O": 0.6, "Hf": 0.04, "Nd": 0.06, "In": 0.14}, "threshold_shift_V": -0.959, "largest_force_left_eV_per_angstrom": 0.115, "dopants": {"In": {"effective_coordination_number": 4.9, "oxygen_bond_angstrom": 2.115, "share_of_its_oxygens_on_Si": 0.44, "share_of_its_oxygens_on_Hf": 0.44}, "Nd": {"effective_coordination_number": 5.45, "oxygen_bond_angstrom": 2.389, "share_of_its_oxygens_on_Si": 0.23, "share_of_its_oxygens_on_Hf": 0.73}}, "Si_O_Si_bridges": 42, "oxygens_on_one_Si": 11, "O_O_bonds": 0}, "structure_from_the_learned_potentials": {"cell_angstrom": [10.5, 10.5, 29.0], "elements": "Si O O O O Si O Si O O O O O O O O Si O O O O Si Si O Si Si Si Si O O O O O O O O O Si O O O Si Si O O O Si O Si Si Si Si O O Si O O O O O O O Si Si O O Si Si O Si O O O O O O O Hf O O O O O O Hf Hf Hf Hf Hf Hf Hf O O Hf Hf Hf Hf Hf Hf Hf Hf Hf Hf O O O O O Hf O O O Hf O O Hf O O O O O O O O O O O O O Hf O O Hf O O O O O Hf O O O O O O Nd Nd O O Nd Nd O In In Nd O O O O O Nd O O O", "tags": "00000110011001011111111110001000100000011011111001110100100101001111111022111212111212111222212111111221221221112122111222122212221122221112211211111111111111111111", "positions_angstrom": [[9.438, 1.567, 7.151], [3.667, 6.087, 7.311], [10.252, 8.343, 5.531], [7.912, 2.169, 7.304], [0.241, 3.894, 8.433], [0.777, 7.216, 11.355], [7.045, 0.306, 11.276], [0.986, 3.529, 7.059], [6.335, 0.138, 7.066], [3.829, 3.314, 11.34], [5.8, 9.437, 9.527], [3.45, 8.221, 8.834], [4.907, 9.695, 5.174], [1.99, 2.07, 10.035], [9.073, 8.654, 8.03], [8.301, 5.532, 12.432], [8.471, 4.181, 11.721], [7.54, 2.946, 12.014], [0.762, 5.742, 10.55], [2.303, 7.802, 11.347], [2.27, 7.175, 16.446], [6.046, 7.988, 10.21], [6.459, 3.01, 13.27], [0.19, 7.258, 12.842], [10.255, 5.019, 9.491], [6.342, 1.71, 7.421], [2.511, 9.424, 8.244], [1.383, 8.343, 5.734], [2.534, 1.22, 12.451], [2.467, 2.821, 7.182], [5.47, 8.047, 7.114], [5.261, 2.635, 6.605], [5.6, 4.383, 13.052], [9.355, 0.16, 6.371], [1.267, 4.969, 6.385], [10.402, 2.577, 6.296], [9.43, 6.233, 8.771], [3.481, 10.419, 5.586], [10.253, 1.352, 8.545], [1.686, 10.168, 9.358], [5.515, 6.727, 9.294], [2.72, 5.62, 6.064], [3.24, 1.84, 11.073], [9.257, 4.042, 10.37], [6.075, 1.639, 9.034], [5.139, 7.89, 11.563], [7.976, 1.928, 15.492], [7.583, 8.795, 5.786], [6.082, 9.27, 6.251], [5.9, 0.454, 10.168], [3.675, 7.417, 12.184], [9.077, 7.723, 9.348], [2.229, 6.995, 5.301], [0.138, 0.622, 11.129], [9.071, 9.065, 6.442], [2.196, 9.582, 5.016], [6.893, 1.351, 16.579], [1.453, 8.596, 7.34], [3.56, 4.339, 5.398], [7.696, 7.816, 10.267], [3.37, 10.364, 7.226], [10.247, 8.143, 10.413], [4.518, 7.212, 8.123], [3.714, 2.834, 6.085], [5.44, 1.788, 13.293], [3.613, 5.791, 12.152], [0.893, 0.926, 12.603], [4.043, 4.327, 12.578], [0.148, 2.295, 13.006], [0.823, 0.978, 9.695], [4.362, 0.78, 10.671], [3.457, 1.497, 5.155], [0.181, 9.902, 21.958], [3.686, 2.128, 22.166], [10.409, 3.506, 18.351], [1.845, 0.723, 19.82], [4.203, 1.067, 18.597], [7.184, 0.656, 23.547], [5.413, 3.772, 20.288], [7.18, 9.901, 21.96], [8.226, 0.626, 14.545], [6.556, 6.428, 19.074], [1.953, 3.492, 20.26], [5.432, 7.062, 23.978], [7.259, 4.751, 19.878], [3.684, 0.654, 23.545], [8.83, 2.119, 18.65], [7.297, 10.032, 19.883], [1.909, 7.422, 18.494], [1.932, 8.493, 22.442], [8.933, 3.246, 22.462], [8.931, 4.62, 23.931], [1.934, 1.806, 23.982], [10.122, 4.633, 16.555], [5.433, 8.492, 22.442], [0.167, 10.085, 19.727], [3.991, 1.661, 14.719], [5.557, 2.414, 17.948], [5.292, 7.786, 18.335], [3.536, 4.723, 19.872], [3.501, 10.119, 19.838], [7.182, 5.912, 23.557], [3.682, 5.913, 23.556], [8.86, 6.186, 16.161], [8.932, 7.061, 23.977], [5.431, 9.867, 23.909], [5.398, 7.464, 16.412], [1.93, 4.62, 23.931], [5.434, 3.244, 22.463], [5.407, 9.027, 20.221], [7.363, 3.155, 14.588], [1.936, 8.703, 20.303], [0.182, 5.912, 23.555], [1.867, 6.019, 20.033], [3.68, 4.652, 21.977], [0.183, 0.656, 23.545], [6.857, 1.31, 19.138], [3.836, 3.746, 18.152], [9.167, 2.673, 16.341], [0.181, 4.654, 21.976], [5.432, 4.62, 23.931], [7.183, 4.654, 21.976], [8.893, 8.73, 20.244], [0.183, 2.13, 22.167], [8.935, 9.865, 23.91], [1.931, 7.062, 23.976], [4.744, 2.806, 16.071], [3.683, 7.376, 22.16], [0.182, 7.375, 22.159], [8.933, 8.491, 22.442], [6.998, 9.082, 18.038], [8.889, 3.381, 20.34], [1.934, 3.244, 22.462], [8.934, 1.804, 23.984], [7.182, 7.375, 22.159], [7.184, 2.13, 22.168], [4.34, 10.301, 15.237], [7.267, 3.67, 18.184], [0.203, 4.835, 19.86], [5.435, 1.805, 23.984], [1.934, 9.867, 23.911], [3.484, 8.896, 18.238], [10.359, 0.854, 18.095], [3.678, 9.901, 21.957], [3.567, 7.949, 13.684], [1.911, 2.11, 17.872], [3.729, 5.365, 16.241], [10.289, 4.762, 14.528], [0.612, 10.128, 13.483], [6.496, 9.417, 15.55], [8.709, 9.863, 12.577], [0.336, 5.973, 18.036], [1.214, 3.275, 14.416], [9.138, 6.516, 14.075], [2.291, 9.086, 15.113], [3.853, 6.303, 18.54], [7.99, 8.289, 14.06], [0.347, 8.697, 18.216], [9.0, 0.713, 20.143], [2.085, 1.487, 15.351], [8.832, 7.405, 18.173], [3.22, 3.778, 13.882], [1.624, 4.128, 16.326], [8.985, 5.881, 19.918]]}, "structure_after_r2SCAN": {"cell_angstrom": [10.5, 10.5, 29.0], "elements": "Si O O O O Si O Si O O O O O O O O Si O O O O Si Si O Si Si Si Si O O O O O O O O O Si O O O Si Si O O O Si O Si Si Si Si O O Si O O O O O O O Si Si O O Si Si O Si O O O O O O O Hf O O O O O O Hf Hf Hf Hf Hf Hf Hf O O Hf Hf Hf Hf Hf Hf Hf Hf Hf Hf O O O O O Hf O O O Hf O O Hf O O O O O O O O O O O O O Hf O O Hf O O O O O Hf O O O O O O Nd Nd O O Nd Nd O In In Nd O O O O O Nd O O O", "tags": "00000110011001011111111110001000100000011011111001110100100101001111111022111212111212111222212111111221221221112122111222122212221122221112211211111111111111111111", "positions_angstrom": [[9.438, 1.567, 7.151], [3.667, 6.087, 7.311], [10.252, 8.343, 5.531], [7.912, 2.169, 7.304], [0.241, 3.894, 8.433], [0.756, 7.312, 11.301], [6.971, 0.445, 11.273], [0.986, 3.529, 7.059], [6.335, 0.138, 7.066], [3.728, 3.417, 11.264], [5.764, 9.495, 9.543], [3.45, 8.221, 8.834], [4.907, 9.695, 5.174], [1.926, 2.097, 10.035], [9.073, 8.654, 8.03], [8.064, 5.834, 12.207], [8.345, 4.416, 11.678], [7.407, 3.192, 12.008], [0.816, 5.829, 10.495], [2.238, 8.008, 11.302], [1.89, 7.35, 16.267], [6.011, 8.038, 10.216], [6.257, 3.261, 13.206], [0.167, 7.3, 12.778], [10.289, 5.049, 9.499], [6.342, 1.71, 7.421], [2.511, 9.424, 8.244], [1.383, 8.343, 5.734], [2.494, 1.345, 12.469], [2.467, 2.821, 7.182], [5.47, 8.047, 7.114], [5.261, 2.635, 6.605], [5.403, 4.628, 12.97], [9.355, 0.16, 6.371], [1.267, 4.969, 6.385], [10.402, 2.577, 6.296], [9.43, 6.233, 8.771], [3.481, 10.419, 5.586], [10.253, 1.352, 8.545], [1.695, 10.187, 9.344], [5.497, 6.754, 9.311], [2.72, 5.62, 6.064], [3.19, 1.922, 11.059], [9.312, 4.131, 10.469], [6.026, 1.674, 9.014], [5.069, 7.98, 11.551], [7.805, 2.186, 15.392], [7.583, 8.795, 5.786], [6.082, 9.27, 6.251], [5.829, 0.515, 10.164], [3.582, 7.503, 12.113], [9.045, 7.724, 9.342], [2.229, 6.995, 5.301], [0.148, 0.574, 11.145], [9.071, 9.065, 6.442], [2.196, 9.582, 5.016], [6.994, 1.64, 16.705], [1.453, 8.596, 7.34], [3.56, 4.339, 5.398], [7.653, 7.858, 10.208], [3.37, 10.364, 7.226], [10.213, 8.195, 10.364], [4.518, 7.212, 8.123], [3.714, 2.834, 6.085], [5.231, 2.047, 13.176], [3.441, 5.902, 11.875], [0.886, 0.938, 12.623], [3.862, 4.494, 12.462], [0.006, 2.224, 12.995], [0.805, 0.967, 9.704], [4.292, 0.845, 10.654], [3.457, 1.497, 5.155], [-0.233, 10.178, 21.712], [3.271, 2.404, 21.92], [9.997, 3.775, 18.12], [1.434, 0.982, 19.611], [3.724, 1.387, 18.367], [6.77, 0.931, 23.301], [5.009, 4.029, 19.982], [6.766, 10.177, 21.714], [7.915, 0.874, 14.442], [6.21, 6.712, 18.787], [1.553, 3.754, 19.994], [5.018, 7.338, 23.732], [6.895, 5.043, 19.649], [3.269, 0.93, 23.3], [8.411, 2.356, 18.346], [6.883, 10.299, 19.646], [1.497, 7.674, 18.29], [1.518, 8.769, 22.197], [8.519, 3.522, 22.216], [8.516, 4.896, 23.686], [1.519, 2.081, 23.736], [9.816, 4.918, 16.319], [5.018, 8.768, 22.196], [-0.247, 10.355, 19.472], [3.807, 1.88, 14.639], [5.152, 2.764, 17.918], [4.912, 8.055, 18.092], [3.115, 5.008, 19.636], [3.089, 10.389, 19.574], [6.767, 6.188, 23.311], [3.268, 6.188, 23.31], [8.584, 6.493, 15.929], [8.517, 7.337, 23.732], [5.017, 10.142, 23.663], [4.995, 7.741, 16.172], [1.516, 4.896, 23.685], [5.019, 3.52, 22.217], [4.988, 9.284, 19.95], [7.082, 3.399, 14.57], [1.554, 8.966, 20.053], [-0.232, 6.187, 23.31], [1.47, 6.284, 19.831], [3.266, 4.928, 21.731], [-0.231, 0.931, 23.3], [6.333, 1.603, 19.106], [3.426, 4.063, 17.888], [9.095, 2.933, 16.026], [-0.233, 4.929, 21.73], [5.018, 4.896, 23.685], [6.768, 4.93, 21.73], [8.484, 9.002, 20.014], [-0.232, 2.406, 21.921], [8.521, 10.141, 23.664], [1.517, 7.337, 23.73], [4.651, 2.986, 15.952], [3.268, 7.652, 21.915], [-0.233, 7.651, 21.913], [8.518, 8.767, 22.197], [6.666, 9.323, 17.77], [8.481, 3.66, 20.105], [1.52, 3.52, 22.216], [8.519, 2.08, 23.738], [6.768, 7.651, 21.914], [6.77, 2.406, 21.922], [4.269, 10.516, 15.052], [6.925, 3.979, 17.961], [-0.21, 5.084, 19.633], [5.021, 2.081, 23.739], [1.519, 10.143, 23.665], [3.065, 9.186, 17.933], [10.0, 1.127, 17.864], [3.263, 10.176, 21.712], [3.459, 7.856, 13.664], [1.504, 2.403, 17.72], [3.379, 5.646, 16.04], [9.958, 4.909, 14.252], [0.663, 10.156, 13.536], [6.342, 9.58, 15.398], [8.634, 10.248, 12.6], [-0.06, 6.243, 17.854], [0.948, 3.454, 14.297], [8.952, 6.794, 13.862], [2.312, 9.197, 15.034], [3.482, 6.602, 18.354], [7.844, 8.589, 13.878], [-0.079, 8.934, 18.004], [8.571, 0.975, 19.845], [1.932, 1.77, 15.348], [8.466, 7.634, 18.011], [2.992, 4.017, 13.771], [1.308, 4.439, 16.135], [8.598, 6.172, 19.733]]}, "notes_on_the_results": {"known_limit": "Where our DFT code holds a lanthanide's 4f shell in the core, it uses pslibrary's PAW files with an added f projector. That projector was set by agreement with VASP, so a repeat in VASP isn't wholly independent. "}, "run_times": ["melt and quench of 2 cells with the learned potential PET-MAD, 64 runs (164 atoms): 2,383 to 6,488 s each on 4 vCPUs (AMD EPYC, Intel Xeon).", "r²SCAN relaxation in our DFT code, 128 runs (164 atoms): 178 to 1,226 s each on 16 vCPUs (AMD EPYC, Intel Xeon).", "HSE06 single point in our DFT code, 4 runs (164 atoms): 500 to 1,017 s each on 16 vCPUs (AMD EPYC, Intel Xeon)."]}